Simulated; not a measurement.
{"formula": "CaRhAl", "space_group": "Pbcm", "property": "orbital make-up of the electronic states", "method": {"name": "r²SCAN, with Löwdin's projections of the states", "program": "our DFT code", "known_error": "In our tests on 61 crystals, our DFT code and VASP agreed within 0.05 eV on a centre and 1 point on a share nine times in ten, but another choice of orbitals often changes a share by 10 to 60% of itself, and typically moves a centre by 0.1 eV, or by 0.3 for an early metal's d and 0.7 for a metal's p."}, "notes": ["Our DFT code projects the states on free atoms' orbitals, made orthogonal by Löwdin's method, and our own script averages over energy, so counts and shares are approximate.", "A shell's centre is the mean energy of the middle 80% of its filled states, over all its element's atoms, and its marks are the means around their 10% and 90% points. Its count includes its share of the bonds, so a formally empty shell has one too.", "Energies are from the Fermi level, and states are counted down to −12 eV, or −17 for Al 3p. A shell may have gaps between its marks, so its centre is a mean and needn't be a level. Weight in a distant band can pull a mark far out, and the centre too.", "Densities of states are of both spins, and are converged to about 5%, except beside narrow peaks and in dips. Those at the Fermi level are averaged over about 0.1 eV, so beside a steep edge they take in its tail.", "The rest of the states lies in shells that aren't named, such as most elements' outer s, or in no orbital, as between the atoms. Most metals' empty p shells aren't projected on, so their neighbours' counts and shares take in part of that weight.", "The empty d shell of Ca is projected on for the shares, and not for the counts.", "The d shell of Ca is wide enough to take in part of the neighbours' states, so its weight at the Fermi level can be too high."], "structure": {"cell": {"a": 5.744, "b": 7.456, "c": 5.661}, "sites": [["Ca", "4d", 0.134, 0.1002, 0.25], ["Rh", "4d", 0.3775, 0.4808, 0.25], ["Al", "4c", 0.6004, 0.25, 0]], "relaxed_in": "r²SCAN", "starting_structure": "a calculated one, made by putting other elements into a structure from the Materials Project or the Crystallography Open Database and relaxing it with the learned potential PET-OMat"}, "values": {"filled_shells": {"Rh 4d": {"electrons_per_atom": 8.7, "centre_eV": -2.37, "lower_mark_eV": -3.8, "upper_mark_eV": -1.1}, "Al 3p": {"electrons_per_atom": 2.3, "centre_eV": -2.93, "lower_mark_eV": -5.7, "upper_mark_eV": -0.5}}, "states_at_the_fermi_level_per_eV_per_atom": 0.52, "mean_states_per_eV_per_atom_in_ranges_from_the_fermi_level": {"−1.5 to 0 eV": 0.67, "−0.3 to 0 eV": 0.45, "0 to 0.3 eV": 0.5, "0 to 1.5 eV": 0.47}, "shares_at_the_fermi_level_percent": {"Al 3p": 35, "Rh 4d": 28, "Ca 3d": 20, "the rest": 17}, "states_at_the_fermi_level_per_eV_per_atom_of_its_element": {"Ca 3d": 0.31, "Rh 4d": 0.44, "Al 3p": 0.55}}, "ground_state": {"method": "r²SCAN", "program": "our DFT code", "energy_above_hull_meV_per_atom": 55, "magnetic_order": "none"}, "notes_on_the_results": {"notes": ["Within 1.5 eV of the Fermi level the density of states, per eV and atom and averaged over about 0.1 eV, is highest (1.45) at −1.40 eV. It stays above half of that from −1.73 to −1.23 eV, which reaches beyond those 1.5 eV. Within 1.5 eV of the Fermi level it is lowest (0.35) at −0.30 eV."]}, "run_times": {"this_property": ["Our DFT code, r²SCAN single point with density of states, 2 runs (12 atoms, 210 k-points, 1,296-point k-mesh for the density of states): 23 to 24 s each on 16 vCPUs (AMD EPYC).", "Of these, the runs added for the analysis of the shells (methods run: r²SCAN) used 6.1 vCPU-minutes.", "Of these, the runs added for the analysis of the Fermi level (methods run: r²SCAN) used 6.4 vCPU-minutes.", "A calculation may also rest on runs that weren't added for it."]}}